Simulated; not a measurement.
{"formula": "Cs2KYBr6", "space_group": "P2_1/c", "property": "orbital make-up of the electronic states", "method": {"name": "r²SCAN+rVV10, with Löwdin's projections of the states", "program": "our DFT code", "known_error": "In our tests on 61 crystals, our DFT code and VASP agreed within 0.05 eV on a centre and 1 point on a share nine times in ten, but another choice of orbitals often changes a share by 10 to 60% of itself, and typically moves a centre by 0.1 eV, or by 0.3 for an early metal's d and 0.7 for a metal's p."}, "notes": ["Our DFT code projects the states on free atoms' orbitals, made orthogonal by Löwdin's method, and our own script averages over energy, so counts and shares are approximate.", "A shell's centre is the mean energy of the middle 80% of its filled states, over all its element's atoms, and its marks are the means around their 10% and 90% points. Its count includes its share of the bonds, so a formally empty shell has one too.", "Energies are from the valence-band top, and states are counted down to −17 eV. A shell may have gaps between its marks, so its centre is a mean and needn't be a level. Weight in a distant band can pull a mark far out, and the centre too.", "The shares of the highest filled and the lowest empty state are means over any states that are degenerate with them. Those within 0.3 eV can differ, since a flatter band nearby can outweigh that state.", "The rest of the states lies in shells that aren't named, such as most elements' outer s, or in no orbital, as between the atoms. Most metals' empty p shells aren't projected on, so their neighbours' counts and shares take in part of that weight.", "The empty d shell of Cs isn't projected on, so the other atoms' shares take in part of that weight.", "The d shell of Y is wide enough to take in part of the neighbours' states, so its weight in the filled states can be too high.", "These states are calculated without spin–orbit coupling, which would split Br 4p and Cs 5p.", "The remaining notes are on the crystal's structure and ground state.", "The gap of a halide in r²SCAN+rVV10 is typically 25 to 35% too narrow, by our tests."], "values": {"filled_shells": {"Cs 5p": {"electrons_per_atom": 6.0, "centre_eV": -6.27, "lower_mark_eV": -6.3, "upper_mark_eV": -6.2}, "K 3p": {"electrons_per_atom": 6.0, "centre_eV": -11.48, "lower_mark_eV": -11.7, "upper_mark_eV": -11.5}, "Y 4d": {"electrons_per_atom": 1.7, "centre_eV": null, "lower_mark_eV": null, "upper_mark_eV": -1.1}, "Br 4p": {"electrons_per_atom": 5.6, "centre_eV": -0.82, "lower_mark_eV": -1.7, "upper_mark_eV": -0.1}}, "shares_within_0.3_eV_of_the_valence_band_top_percent": {"Br 4p": 99, "the rest": 1}, "shares_within_0.3_eV_of_the_conduction_band_bottom_percent": {"Y 4d": 80, "Br 4p": 10, "the rest": 11}, "shares_of_the_highest_filled_state_percent": {"Br 4p": 99, "the rest": 1}, "shares_of_the_lowest_empty_state_percent": {"Y 4d": 77, "Br 4p": 8, "the rest": 15}}, "structure": {"cell": {"a": 7.962, "b": 8.353, "c": 14.147, "beta": 124.52}, "sites": [["Cs", "4e", 0.271, 0.0617, 0.7512], ["K", "2a", 0, 0, 0], ["Y", "2d", 0.5, 0, 0.5], ["Br", "4e", 0.2001, 0.0076, 0.2653], ["Br", "4e", 0.2444, 0.6823, 0.0333], ["Br", "4e", 0.3509, 0.2181, 0.0323]], "relaxed_in": "r²SCAN+rVV10", "starting_structure": "a calculated one from the Alexandria database"}, "ground_state": {"method": "r²SCAN+rVV10", "program": "our DFT code", "energy_above_hull_meV_per_atom": 10, "magnetic_order": "none"}, "notes_on_the_results": {"notes": ["Part of Y 4d lies far down, among the s bands, which pull its lower mark down to −12.7 eV, and can pull its centre too, which comes out at −2.46 eV, so neither is given as a value.", "The highest energy at which Cs 5p holds most of the states is −6.20 eV, and the next band begins 3.85 eV above that. The highest energy at which K 3p holds most of the states is −11.45 eV, and the next band begins 5.10 eV above that."]}, "run_times": {"this_property": ["Our DFT code, r²SCAN+rVV10 single point with density of states (20 atoms, 36 k-points, 245-point k-mesh for the density of states): 1.8 min on 16 vCPUs (Intel Xeon)."]}}